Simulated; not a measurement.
{"formula": "Y2Au4GaAl3", "space_group": "P-4m2", "property": "orbital make-up of the electronic states", "method": {"name": "r²SCAN, with Löwdin's projections of the states", "program": "our DFT code", "known_error": "In our tests on 61 crystals, our DFT code and VASP agreed within 0.05 eV on a centre and 1 point on a share nine times in ten, but another choice of orbitals often changes a share by 10 to 60% of itself, and typically moves a centre by 0.1 eV, or by 0.3 for an early metal's d and 0.7 for a metal's p."}, "notes": ["Our DFT code projects the states on free atoms' orbitals, made orthogonal by Löwdin's method, and our own script averages over energy, so counts and shares are approximate.", "A shell's centre is the mean energy of the middle 80% of its filled states, over all its element's atoms, and its marks are the means around their 10% and 90% points. Its count includes its share of the bonds, so a formally empty shell has one too.", "Energies are from the Fermi level, and states are counted down to −12 eV, or −17 for Y 4d, Ga 4s, Ga 4p and Al 3p. A shell may have gaps between its marks, so its centre is a mean and needn't be a level. Weight in a distant band can pull a mark far out, and the centre too.", "Densities of states are of both spins, and are converged to about 5%, except beside narrow peaks and in dips. Those at the Fermi level are averaged over about 0.1 eV, so beside a steep edge they take in its tail.", "The rest of the states lies in shells that aren't named, such as most elements' outer s, or in no orbital, as between the atoms. Most metals' empty p shells aren't projected on, so their neighbours' counts and shares take in part of that weight.", "The d shell of Y is wide enough to take in part of the neighbours' states, so its weight in the filled states and at the Fermi level can be too high.", "These states are calculated without spin–orbit coupling, which would split Au 5d."], "values": {"filled_shells": {"Y 4d": {"electrons_per_atom": 2.1, "centre_eV": -2.3, "lower_mark_eV": -6.8, "upper_mark_eV": -0.3}, "Au 5d": {"electrons_per_atom": 9.5, "centre_eV": -5.6, "lower_mark_eV": -6.8, "upper_mark_eV": -4.1}, "Ga 4s": {"electrons_per_atom": 1.2, "centre_eV": -6.99, "lower_mark_eV": -9.7, "upper_mark_eV": -2.2}, "Ga 4p": {"electrons_per_atom": 2.5, "centre_eV": -3.52, "lower_mark_eV": -7.5, "upper_mark_eV": -0.7}, "Al 3p": {"electrons_per_atom": 2.4, "centre_eV": -3.39, "lower_mark_eV": -7.3, "upper_mark_eV": -0.5}}, "states_at_the_fermi_level_per_eV_per_atom": 0.4, "mean_states_per_eV_per_atom_in_ranges_from_the_fermi_level": {"−1.5 to 0 eV": 0.47, "−0.3 to 0 eV": 0.41, "0 to 0.3 eV": 0.39, "0 to 1.5 eV": 0.33}, "shares_at_the_fermi_level_percent": {"Y 4d": 41, "Al 3p": 29, "Au 5d": 9, "Ga 4p": 7, "Ga 4s": 1, "the rest": 13}, "states_at_the_fermi_level_per_eV_per_atom_of_its_element": {"Y 4d": 0.82, "Au 5d": 0.091, "Ga 4s": 0.023, "Ga 4p": 0.26, "Al 3p": 0.38}}, "structure": {"cell": {"a": 4.31, "c": 10.487}, "sites": [["Y", "2g", 0, 0.5, 0.2501], ["Au", "1a", 0, 0, 0], ["Au", "1b", 0.5, 0.5, 0], ["Au", "2g", 0, 0.5, 0.6352], ["Ga", "1c", 0.5, 0.5, 0.5], ["Al", "1d", 0, 0, 0.5], ["Al", "2g", 0, 0.5, 0.8689]], "relaxed_in": "r²SCAN", "starting_structure": "a calculated one from the Alexandria database"}, "ground_state": {"method": "r²SCAN", "program": "our DFT code", "energy_above_hull_meV_per_atom": 9, "magnetic_order": "none"}, "notes_on_the_results": {"notes": ["Within 1.5 eV of the Fermi level the density of states, per eV and atom and averaged over about 0.1 eV, is highest (0.59) at −0.90 eV. It stays above half of that from −2.33 to +1.43 eV, which reaches beyond those 1.5 eV. Within 1.5 eV of the Fermi level it is lowest (0.28) at the upper end of that range."]}, "run_times": {"this_property": ["Our DFT code, r²SCAN single point with density of states (10 atoms, 256 k-points, 1,575-point k-mesh for the density of states): 27 s on 16 vCPUs (AMD EPYC)."]}}